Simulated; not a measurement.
{"formula": "RuHBrCl6", "space_group": "C2", "property": "orbital make-up of the electronic states", "method": {"name": "r²SCAN+rVV10, with Löwdin's projections of the states", "program": "our DFT code", "known_error": "In our tests on 61 crystals, our DFT code and VASP agreed within 0.05 eV on a centre and 1 point on a share nine times in ten, but another choice of orbitals often changes a share by 10 to 60% of itself, and typically moves a centre by 0.1 eV, or by 0.3 for an early metal's d and 0.7 for a metal's p."}, "notes": ["Our DFT code projects the states on free atoms' orbitals, made orthogonal by Löwdin's method, and our own script averages over energy, so counts and shares are approximate.", "A shell's centre is the mean energy of the middle 80% of its filled states, over all its element's atoms, and its marks are the means around their 10% and 90% points. Its count includes its share of the bonds, so a formally empty shell has one too.", "Energies are from the valence-band top, and states are counted down to −12 eV, or −17 for Br 4p and Cl 3p. A shell may have gaps between its marks, so its centre is a mean and needn't be a level. Weight in a distant band can pull a mark far out, and the centre too.", "The shares of the highest filled and the lowest empty state are means over any states that are degenerate with them. Those within 0.3 eV can differ, since a flatter band nearby can outweigh that state.", "The rest of the states lies in shells that aren't named, such as most elements' outer s, or in no orbital, as between the atoms. Most metals' empty p shells aren't projected on, so their neighbours' counts and shares take in part of that weight.", "These states are calculated without spin–orbit coupling, which would split Br 4p.", "The remaining notes are on the crystal's structure and ground state.", "Without a U, the gap in r²SCAN+rVV10 of a compound with moments on an open d shell can be several times too narrow.", "r²SCAN+rVV10 can choose the wrong magnetic order, or give one to a crystal that really has none."], "caution": "The crystal's structure or ground state is in some doubt; see the notes after the results.", "values": {"filled_shells": {"Ru 4d": {"electrons_per_atom": 6.3, "centre_eV": -3.3, "lower_mark_eV": -5.3, "upper_mark_eV": -0.4}, "H 1s": {"electrons_per_atom": 0.5, "centre_eV": -6.65, "lower_mark_eV": -7.0, "upper_mark_eV": -4.3}, "Br 4p": {"electrons_per_atom": 4.9, "centre_eV": -2.23, "lower_mark_eV": -5.9, "upper_mark_eV": -0.9}, "Cl 3p": {"electrons_per_atom": 5.2, "centre_eV": -2.96, "lower_mark_eV": -5.5, "upper_mark_eV": -1.1}}, "shares_within_0.3_eV_of_the_valence_band_top_percent": {"Ru 4d": 53, "Cl 3p": 43, "Br 4p": 3, "the rest": 1}, "shares_within_0.3_eV_of_the_conduction_band_bottom_percent": {"Ru 4d": 62, "Cl 3p": 34, "Br 4p": 3, "the rest": 2}, "shares_of_the_highest_filled_state_percent": {"Ru 4d": 56, "Cl 3p": 42, "the rest": 1}, "shares_of_the_lowest_empty_state_percent": {"Ru 4d": 59, "Cl 3p": 34, "Br 4p": 5, "the rest": 2}}, "structure": {"cell": {"a": 6.05, "b": 10.534, "c": 7.187, "beta": 91.69}, "sites": [["Ru", "2a", 0, 0, 0], ["H", "2a", 0, 0.4937, 0], ["Br", "2b", 0, 0.8404, 0.5], ["Cl", "4c", 0.1313, 0.1452, 0.8012], ["Cl", "4c", 0.1403, 0.8322, 0.8146], ["Cl", "4c", 0.16, 0.4923, 0.8322]], "relaxed_in": "r²SCAN+rVV10", "starting_structure": "a calculated one from the Alexandria database"}, "ground_state": {"method": "r²SCAN+rVV10", "program": "our DFT code", "energy_above_hull_meV_per_atom": 43, "magnetic_order": "antiferromagnetic"}, "notes_on_the_results": {"notes": ["The remaining notes are on the crystal's structure and ground state.", "In its magnetic order, a distortion strains the crystal by up to 0.3% and shifts atoms by up to 0.08 Å, which is averaged out in the structure that is given.", "The ground state leaves out spin–orbit coupling, which is strong on Ru, and can change or remove the moments, and with them the order and any gap."]}, "run_times": {"this_property": ["Our DFT code, r²SCAN+rVV10 single point with density of states (18 atoms, 60 k-points, 432-point k-mesh for the density of states, spin-polarised): 3.5 min on 16 vCPUs (Intel Xeon)."]}}